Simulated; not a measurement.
{"formula": "ZnTi2(PO4)3", "space_group": "R-3c", "property": "band gap", "method": {"name": "HSE06, without phonons or spin–orbit coupling", "program": "dft", "known_error": "In our tests on seven magnetic oxides of Ti or V, HSE06's gap was 0.9 to 2.2 eV wider than the measured one."}, "notes": ["HSE06's band edges were sought on its k-mesh, at points where the ground state's bands lie at or near their edges, and where its own levels pointed to a narrower gap. So a place that symmetry doesn't fix is usually taken from those bands, and is only rough.", "HSE06 can hold up moments and open a false gap in a compound that is really a metal, as many with one d electron or a mixed valence are.", "Coordinates of k are in the reciprocal axes of the conventional cell.", "The remaining notes are on the crystal's structure and ground state.", "r²SCAN+U can choose the wrong magnetic order, or give one to a crystal that really has none.", "A U can give moments to a compound with one d electron that really has none, as it does the metal SrVO₃, and VO₂, whose ions really pair."], "caution": "The crystal's structure or ground state is in some doubt; see the notes after the results.", "structure": {"cell": {"a": 8.599, "c": 20.546}, "sites": [["Zn", "6b", 0, 0, 0], ["Ti", "12c", 0, 0, 0.144], ["P", "18e", 0.2959, 0, 0.25], ["O", "36f", 0.0079, 0.1982, 0.3107], ["O", "36f", 0.0167, 0.1826, 0.9246]], "relaxed_in": "r²SCAN+U (U = 1.4 eV on Ti)", "starting_structure": "a calculated one from the Materials Project"}, "values": {"band_gap_eV": 0.47, "gap_type": "direct", "valence_top_at": "near k = (0, 0, 0.95)", "conduction_bottom_at": "near k = (0, 0, 0.95)", "least_direct_gap_eV": 0.47, "sizes_of_the_largest_moments_within_atomic_spheres_μB": {"Ti": 0.36}}, "ground_state": {"method": "r²SCAN+U", "program": "dft", "energy_above_hull_meV_per_atom": 17, "band_gap_eV": 0.26, "magnetic_order": "ferromagnetic", "kind_of_order_is_decided_in_this_method": false}, "notes_on_the_results": {"notes": ["Both edges belong to the majority spin.", "The remaining notes are on the crystal's structure and ground state.", "The magnetic order is undecided, since the lowest states are too close to rank with confidence.", "The gap depends on the order: in r²SCAN+U and on the same k-points, another state, with opposed spins and no net moment, has a gap that is 0.05 eV wider."]}, "run_times": {"this_property": ["HSE06 single point with band energies, 3 runs (36 atoms, 16 k-points, spin-polarised): from 80 s (bands at 5 k-points) to 1.9 min (bands at 11 k-points) on 16 vCPUs (AMD EPYC), summing to 4.9 min.", "PBEsol+U single point, 2 runs (36 atoms, 9 k-points, spin-polarised): 16 to 17 s each on 4 vCPUs (AMD EPYC).", "PBEsol+U search for the lowest filling of the orbitals (36 atoms, 9 k-points, spin-polarised, light settings): 3.8 min on 4 vCPUs (AMD EPYC).", "Together these used 95 vCPU-minutes."]}}